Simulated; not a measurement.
{"formula": "Hf6AuSb2", "space_group": "P-62m", "property": "optical response and colour of a metal", "method": {"name": "r²SCAN", "program": "dft", "known_error": "In our tests on 21 metals, its reflectance near 633 nm missed the measured one by 4 percentage points in the median, but by 19 to 28 in copper, TiN and AuAl₂, and in an earlier test by 38 in VN."}, "notes": ["The spectrum is that of independent particles, without local fields or spin–orbit coupling. The free electrons' damping isn't calculated, but taken as 0.1 eV. The transitions between bands are smeared by 0.1 eV, and their lifetimes, which would smooth peaks and dips, are left out.", "A reflectance is a flat surface's at normal incidence, and the colour is that of its mirror reflection in daylight. They and ε are means over polarisations. The film is free-standing and has that mean ε, and the sunlight is AM1.5G. The sphere is far smaller than the wavelength, and a value for a range is a mean over photon energy.", "The lowest plasmon is taken as the first energy at which ε₁ rises through zero with an ε₂ under 2, or under 5 if that zero is sharp. The strongest peak of energy loss can lie far higher. Over 8 eV ε₁ often grazes zero, so the plasmon can be many eV wide, and another zero could have counted. Its energy hasn't been tested against measurement."], "structure": {"cell": {"a": 7.72, "c": 3.736}, "sites": [["Hf", "3f", 0.4042, 0, 0], ["Hf", "3g", 0.7459, 0, 0.5], ["Au", "1a", 0, 0, 0], ["Sb", "2d", "1/3", "2/3", 0.5]], "relaxed_in": "r²SCAN", "starting_structure": "a calculated one from the Alexandria database"}, "values": {"unscreened_plasma_energy_of_free_electrons_eV": 3.2, "least_unscreened_plasma_energy_over_polarisations_eV": 1.55, "polarisation_of_plasmon_and_onset": "along c", "lowest_plasmon_eV": 17.28, "interband_onset_eV": null, "reflectance_percent": {"450 nm": 48, "550 nm": 52, "633 nm": 56, "650 nm": 57}, "permittivity_at_633_nm": {"ε1": -0.89, "ε2": 21}, "interband_ε2": {"0.5 eV": 34, "0.75 eV": 30, "1 eV": 27, "1.25 eV": 28, "1.5 eV": 29, "2 eV": 20, "3 eV": 13, "5 eV": 9.9}, "plasmonic_quality_−ε1/ε2_at_633_nm": 0.04, "colour_CIELAB": {"L*": 77, "a*": 0, "b*": 3, "C*": 3}, "sunlight_absorbed_by_an_opaque_piece_percent": 45, "daylight_through_a_10_nm_film_percent": 23, "width_of_hyperbolic_range_eV": 0.11, "absorption_of_a_small_sphere_in_water_um2_per_um3": {"400 to 700 nm": 15, "700 to 1350 nm": 4.3}, "mean_interband_ε2_from_800_to_2500_nm": 27}, "ground_state": {"method": "r²SCAN", "program": "dft", "energy_above_hull_meV_per_atom": 0, "magnetic_order": "none"}, "notes_on_the_results": {"notes": ["The free electrons' plasma energy is 3.20 eV (1.6 across c and 5.1 along c). The plasmon is given for light polarised along c, where the crystal conducts best. That polarisation's ε₁ first rises through zero at 1.08 eV, but with an ε₂ of 20 that is too damped to count as a plasmon. The lowest zero that is sharp, or has little loss, is the plasmon at 17.28 eV.", "Up to 8 eV, the mean ε₂ of the transitions between bands has local peaks of 12 at 4.6 eV and 8.7 at 6.4 eV. For light polarised along c, the ε₂ of the transitions between bands is already over 1 at 0.3 eV, the lowest energy that is looked at, so no onset is given. A clear window, in which it stays under 1 just above the plasmon, is looked for only where the plasmon lies under 5 eV.", "At 633 nm, by axis, ε is 2.0 + 21i across c and −6.6 + 22i along c. Depending on the polarisation, it reflects 53% across c and 62% along c, a contrast of 9 points.", "The absorption of a small sphere of it in water has no strong, clear peak between 0.5 and 5 eV, but rises to 52 μm² per μm³ by 5 eV. The sphere's plasmon needs ε₁ near −3.5 and a small ε₂.", "From 0.60 eV to 0.71 eV the crystal is hyperbolic: ε₁ is negative for one polarisation and positive for another, and in both larger in size than ε₂. The loss matters least at 0.64 eV, where ε is 30 + 22i across c and −42 + 25i along c. Its lower end is set by the positive ε₁, and just beyond it ε is 21 + 21i across c. Its upper end is set by the positive ε₁, and just beyond it ε is 34 + 34i across c."]}, "run_times": {"this_property": ["r²SCAN single point with independent-particle optics (9 atoms, 432 k-points, 189 bands, k·p interpolation between the k-points): 2.0 min on 4 vCPUs (AMD EPYC)."]}}